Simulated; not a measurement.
{"formula": "MnB2", "space_group": "Immm", "property": "magnetocrystalline anisotropy and orbital moments", "method": {"name": "r²SCAN with spin–orbit coupling, in the projected form, by second variation, summed by tetrahedra", "program": "dft", "known_error": "On 20 ferromagnetic metals in our tests, given their measured structures and orders, it had the measured easy direction for 16 and the anisotropy constant within a factor of two for 10, but another order can reverse its sign. r²SCAN has no unique form for spins that can tilt. On 60 random magnets with small cells, in the DFT code but with smearing, older PAW data and coarser k-meshes, the spin–orbit part in its multicollinear form, which we trust less, differed from the projected form's by a median of 21%, and had the other sign for 6. In the projected form, second variation came within 10% of self-consistent runs for 56 of the 58 of those that had both."}, "notes": ["The anisotropy is for 0 K, and includes the dipolar energy. We haven't tested the orbital moments against measurements.", "An element's sites are numbered as they come in the structure.", "The remaining notes are on the crystal's structure and ground state.", "r²SCAN can give a metal moments that are too large, or that the real one lacks, and can choose the wrong order."], "caution": "The crystal's structure or ground state is in some doubt; see the notes after the results.", "values": {"anisotropy_constant_MJ_per_m3": 0.37, "anisotropy_energy_meV_per_magnetic_atom": 0.15, "easy_axis": "a", "hard_axis": "c", "direction_is_clear_of_the_k_point_error": true, "spin_magnetisation_T": 0.19, "orbital_moments_μB": {"spins along a": {"Mn1": -0.002, "Mn2": 0.004}, "spins along b": {"Mn1": 0.005, "Mn2": -0.001}}}, "measured": ["Measured on MnB2 (AlB2 type, P6/mmm): saturation moment per atom 0.0833 μB (bulk magnetic measurements).", "Measured on MnB2 (P6/mmm): saturation moment per atom 0.19 μB (per Mn atom, corrected for Mn3B4 impurity)."], "structure": {"cell": {"a": 2.779, "b": 4.913, "c": 9.673}, "sites": [["Mn", "2a", 0, 0, 0], ["Mn", "4j", 0.5, 0, 0.3689], ["B", "4h", 0, 0.1812, 0.5], ["B", "8l", 0, 0.3186, 0.3212]], "relaxed_in": "r²SCAN", "starting_structure": "a calculated one from the Open Quantum Materials Database"}, "ground_state": {"method": "r²SCAN", "program": "dft", "energy_above_hull_meV_per_atom": 148, "magnetic_order": "ferromagnetic"}, "notes_on_the_results": {"notes": ["Spin–orbit coupling is added to the collinear state by second variation. In r²SCAN the spin moments within atomic spheres are Mn1 1.45, Mn2 −0.17 μB.", "The easiest direction is a. Spins along b cost 0.152 meV per magnetic atom more, and along c, the hardest, 0.197. The barrier between the first two is K = 0.369 MJ/m³, to within about 0.056 from the k-points and how they are summed.", "In meV per magnetic atom, the energy along b less that along a is made of +0.086 from spin–orbit coupling in second variation with smearing, +0.046 from removing the smearing and +0.020 from the dipolar fields between the atoms (without a sample's shape). Half the change in each element's spin–orbit energy is Mn +0.086, B +0.000. That splits what two elements cause together equally between them, and would add up to the first part if second order were exact. The shares leave out what removing the smearing adds, so they are at best a rough guide to which element causes the anisotropy.", "Orbital moments are means over a site's atoms, projected on orthogonalised (Löwdin) atomic orbitals, in second variation, and positive where parallel to the atom's spin.", "The anisotropy field 2|K|/M would be 4.9 T and the hardness 3.63, but no field, magnetic hardness or energy product is given as a value where μ₀M is under 0.2 T.", "The dipolar part is summed over the spin density of the run without spin–orbit coupling. It leaves out each atom's field on itself, taking an atom to be all the points that lie nearest to it.", "In its projected form, r²SCAN sees the spin density only along the direction that is being tested, so a tilt of the spins away from that direction has no exchange field.", "The finest k-mesh has 5,120 points. The directions' energies are summed on it by tetrahedra, which have no smearing but converge more slowly with the k-mesh. The density, the spin and orbital moments and the elements' shares have a Gaussian smearing of 0.1 eV. The PAW data and the cutoff, of 528 eV, are the defaults of the DFT code.", "The remaining notes are on the crystal's structure and ground state.", "Another structure of this formula, a measured one (COD 9015638) in space group P6/mmm, lies 144 meV per atom below the crystal."]}, "run_times": {"this_property": ["r²SCAN single point (9 atoms, 640 k-points, spin-polarised): 29 s on 4 vCPUs (Intel Xeon).", "NumPy and SciPy, dipolar sum over the spin density: 10 s on 4 vCPUs (Intel Xeon).", "r²SCAN single point with force-theorem magnetic anisotropy, continued from the converged state, 2 runs (9 atoms, 640 k-points, spin-polarised): 71 s and 5.0 min (5,120-point k-mesh for the non-self-consistent bands) on 4 vCPUs (Intel Xeon).", "Together these used 27 vCPU-minutes."]}}